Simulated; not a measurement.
{"formula": "CuGaTeSe", "space_group": "Cc", "property": "piezoelectric response", "method": {"name": "r²SCAN+rVV10, from the Berry phases and stresses of strained cells, the Born charges and the vibrations at Γ, at 0 K, with the response to a field in r²SCAN", "program": "dft", "known_error": "In our tests of r²SCAN on three crystals like wurtzite, d₃₃ was 2 to 20% from the measured one, and a soft crystal's coefficients, or those whose electrons' and atoms' parts largely cancel, can be much further off."}, "notes": ["The coefficients are the independent ones of one domain, in Voigt's notation, with x along a and y in the plane of a and b. e is for a held strain, and d for a free crystal.", "The values leave out spin–orbit coupling.", "The remaining notes are on the crystal's structure and ground state.", "r²SCAN+rVV10 puts Cu's and Ag's filled d levels too high, so such a compound's gap is typically 0.6 to 1.1 eV too narrow, and can close."], "caution": "Some of these results are doubtful; see the notes after them.", "structure": {"cell": {"a": 8.189, "b": 8.187, "c": 7.026, "beta": 125.01}, "sites": [["Cu", "4a", 0, 0.138, 0], ["Ga", "4a", 0.0242, 0.3854, 0.4995], ["Te", "4a", 0.1337, 0.1195, 0.7503], ["Se", "4a", 0.1417, 0.3725, 0.2492]], "relaxed_in": "r²SCAN+rVV10", "starting_structure": "a calculated one from the Open Quantum Materials Database"}, "values": {"largest_longitudinal_e_C_per_m2": 0.11, "largest_longitudinal_d_pC_per_N": 1.2, "largest_shear_d_pC_per_N": 1.9, "size_of_hydrostatic_d_pC_per_N": 0.3, "largest_longitudinal_g_mV_m_per_N": 10.7, "largest_thickness_coupling_k2_percent": 0.1, "largest_shear_thickness_coupling_k2_percent": 0.1, "largest_clamped_film_e31f_C_per_m2": 0.09, "largest_harvesting_figure_GPa": 0.1, "e_C_per_m2": {"e11": -0.04, "e12": 0.0, "e13": -0.02, "e15": 0.06, "e24": -0.06, "e26": 0.02, "e31": 0.07, "e32": -0.06, "e33": 0.0, "e35": -0.01}, "d_pC_per_N": {"d11": -0.4, "d12": 0.2, "d13": -0.1, "d15": 1.6, "d24": -1.5, "d26": 1.1, "d31": 0.9, "d32": -0.7, "d33": 0.0, "d35": -0.2}, "elastic_constants_GPa": {"C11": 111, "C12": 30.4, "C13": 52.5, "C22": 111, "C23": 52.5, "C33": 89.8, "C44": 41.1, "C55": 41.3, "C66": 19.1, "C15": -0.5, "C25": 0.8, "C35": -0.3, "C46": -0.8}}, "ground_state": {"method": "r²SCAN+rVV10", "program": "dft", "energy_above_hull_meV_per_atom": 14, "magnetic_order": "none"}, "notes_on_the_results": {"notes": ["The longitudinal e is largest in size along (x, y, z) = (−0.85, 0.00, 0.53), at +0.11 C/m². Of that, +0.76 comes from the electrons with the atoms held, and −0.65 from the atoms' shifts, to which the vibration at 233 cm⁻¹ (52% Se and 46% Ga, by kinetic energy) gives −0.42.", "A plate's most nearly longitudinal thickness vibration has a coupling k² of up to 0.1%, with the plate's normal along (x, y, z) = (−0.86, 0.00, 0.51). Along it, the static permittivity with the cell held is 12.9, and the stiffness against stretching is 120 GPa. A shear thickness vibration's k² is up to 0.1%, with the normal along (x, y, z) = (−0.56, 0.50, 0.66). Its motion is along (x, y, z) = (0.67, 0.74, 0.03), with an e of 0.08 C/m² in size and a stiffness at zero field of 41.1 GPa. The static permittivity along that normal is 13.0.", "In a film that its substrate holds in the plane, the transverse coefficient e₃₁,f, which is the charge on its faces for a stretch in the plane, is up to 0.09 C/m² in size, with the film's normal along (x, y, z) = (0.63, 0.77, 0.00). With that normal, e₃₁,f is −0.09 C/m² for a stretch along (x, y, z) = (−0.59, 0.48, 0.65), against +0.04 for one across that. Of the −0.09, −0.61 comes from the electrons with the atoms held, and +0.52 from the atoms' shifts. The harvesting figure e₃₁,f²/ε is up to 0.1 GPa, with the normal along (x, y, z) = (0.63, 0.77, 0.00), where the film's relative permittivity is 12.5.", "In size, the largest longitudinal d is 1.2 pC/N, along (x, y, z) = (−0.85, 0.00, 0.53). The largest voltage coefficient g of a plate with electrodes on its faces, which is d over the free crystal's permittivity, both along its normal, is 10.7 mV m/N, along (x, y, z) = (−0.86, 0.00, 0.52). The largest shear coefficient of any cut is 1.9 pC/N in size, with the field along (x, y, z) = (−0.60, 0.48, 0.65), and the shear in a plane that contains the field. The hydrostatic coefficient, which is the polarisation that an equal pressure on all sides gives, is 0.3 pC/N in size.", "The electrons' and the atoms' parts largely cancel, so e and the figures that follow from it are rough."]}, "run_times": {"this_property": ["r²SCAN+rVV10 finite-difference Γ-point phonons with their ground state (8 atoms, 200 k-points): 3.0 min on 16 vCPUs (AMD EPYC).", "r²SCAN DFPT permittivity and Born charges with their ground state (8 atoms, 200 k-points, further k-points of its own for the field's response): 4.3 min on 16 vCPUs (AMD EPYC).", "r²SCAN+rVV10 single point with Berry-phase polarisation, 9 runs (8 atoms, 448 k-points): 47 to 95 s each on 16 vCPUs (AMD EPYC), summing to 11 min.", "Together these used 4.9 vCPU-hours."]}}